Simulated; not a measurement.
{"subject": "α-Ga₂O₃ with Ge on 1.56% of the Ga sites (6.5×10²⁰ cm⁻³)", "series": ["Dopants on 1.56% of the Ga sites of α-Ga₂O₃ (6.5×10²⁰ cm⁻³)", "Ge on Ga in α-Ga₂O₃"], "host": {"name": "α-Ga₂O₃", "space_group": "R-3c", "conventional_vectors_ang": {"a": [4.986, 0.0, 0.0], "b": [-2.493, 4.318, 0.0], "c": [0.0, 0.0, 13.444]}, "about": "Its lattice was relaxed beforehand in our DFT code, with r²SCAN.", "conduction_edge_at": "Γ", "valence_edge_at": "0.45 of the way from Γ to X"}, "cell": {"about": "One neutral dopant in a periodic cell with the undoped lattice, so the dopants form an ordered array, all of them substitutional, with no pairs, clusters or compensating defects. It doesn't show whether so much can be dissolved, or how much of it would be active in a real sample. In particular, one neutral dopant can't form a negative DX centre by taking another's electron.", "formula": "Ga63O96Ge", "nearest_dopants_apart_ang": 12.4, "vectors_ang": [[9.971, 5.757, 4.481], [-9.971, 5.757, 4.481], [0.0, -11.514, 4.481]]}, "structure": {"method": "r²SCAN in VASP 6.6.1 (our patched build), on a k-mesh of 3×3×3, through Γ, with our own optimiser. PBEsol first relaxed 6 starts with no symmetry in a cell of 80 atoms: the dopant on its site, with its neighbours moved out or in, with a bond broken in either of two ways, and shaken. r²SCAN then relaxed the lowest few there, each with the symmetry that it nearly had, and the best once more with no symmetry and a bond stretched. The lowest, and up to three others that might be lower at this concentration, were then relaxed in this cell. A form with less symmetry is taken only if it's lower by about 0.03 eV. In r²SCAN, a dopant whose valence differs from the replaced atom's began with a moment, and unless one is given lost it, or was lower without it. A hybrid's own relaxation, which wasn't run, might trap a carrier that this leaves free.", "site": "Ga site, beside 6 O", "point_group": "3", "keeps_the_site's_symmetry": true, "dopant's_move_ang": 0.07, "bonds_ang": ["O 1.868", "O 1.868", "O 1.868", "O 1.983", "O 1.983", "O 1.983"], "the_replaced_atom's_bonds_ang": ["O 1.927", "O 1.927", "O 1.927", "O 2.071", "O 2.071", "O 2.071"], "atoms_near_the_dopant_ang": ["Ge 0.000 0.000 0.000", "O -1.660 0.103 -0.851", "O 0.919 1.386 -0.851", "O 0.741 -1.489 -0.851", "O -0.735 -1.284 1.321", "O -0.744 1.279 1.321", "O 1.480 0.005 1.321", "Ga 0.000 0.000 2.837", "Ga -2.516 1.454 0.523", "Ga -0.001 -2.906 0.523", "Ga 2.517 1.452 0.523", "Ga -2.484 -1.445 -1.722", "Ga -0.009 2.873 -1.721", "Ga 2.493 -1.429 -1.721", "O -1.499 -2.879 -0.891", "O -1.743 2.737 -0.891", "O 3.242 0.141 -0.891", "O 1.735 -0.124 -3.127", "O -0.975 -1.440 -3.127", "O -0.760 1.564 -3.127", "Ga -2.502 -1.434 2.177", "Ga 0.009 2.884 2.177", "Ga 2.493 -1.450 2.177", "Ga 2.515 1.434 -2.328", "Ga -0.016 -2.895 -2.328", "Ga -2.499 1.461 -2.328", "O -3.467 0.004 1.345", "O 1.737 3.000 1.345", "O 1.730 -3.004 1.345", "Ga 0.000 0.000 -3.960", "O 0.980 -1.448 3.584", "O 0.764 1.572 3.584", "O -1.743 -0.125 3.584"]}, "lattice_strain": {"method": "r²SCAN in VASP 6.6.1 (our patched build): the doped cell's stress, less the undoped cell's and corrected for the plane waves' cutoff and the forces left on its atoms, over the host's stiffness. This is the strain that would free the cell, to first order, averaged over the dopant's orientations. It includes the free carriers' own effect. The bands below are at the undoped lattice, and the gap's further change is the undoped host's under this strain, in r²SCAN.", "known_error": "Against measured lattices, for 17 dopants in Si, Ge, diamond, GaAs, GaSb and two oxides, the median error in the strain over the dopants' density was 0.25 Å³, or 9%, with every sign right, which passed our check. In those oxides, Nb's in SrTiO₃ was 1% too large, and Sn's in In₂O₃ 37% too small. It has no layered host.", "mean_linear_strain_percent": 0.115, "by_axis_percent": {"across c": 0.12, "along c": 0.104}, "linear_strain_over_the_dopants'_density_ang3": 1.77, "gap's_further_change_eV": -0.039}, "bands": {"method": "Each method is a self-consistent run in VASP 6.6.1 (our patched build) on the structure above, with a Gaussian smearing of 0.08 eV and no spin–orbit coupling. Our own script unfolds its orbitals by projecting them on the host's Bloch states. A doped cell's band edge is where most of the weight of the host's edge state has gone, so the dopant's own states may lie in the gap beyond it. Where the dopant splits degenerate states, an edge or valley is the mean of those that fold onto one k-point of the cell. Changes are from the same cell with no dopant, and an edge's own shift is against the mean potential at the cores of the host's atoms beyond the dopant's neighbours. A share on an atom is that of the weight within all the atoms' spheres. Carriers count as free where over half of their orbital (or 35%, if that gives a whole number of them) lies on the host's few states nearest the edge, or nearly all on its nearest dozen, and the edge itself holds some. Two filled orbitals that share one such state evenly count as one. The plane waves reach 430 eV, with the PAW files Ga_d_GW, Ge_d_GW and O_GW. The undoped host's Fermi surface for that many carriers comes from fine k-meshes of its primitive cell, in the same method, at 0 K, and gives the rigid bands' values. The unfolded band's shift and slope at one pair of k-points then give the values with the dopant, and those with the same carriers in a uniform background in its place. Those points lie away from the array's Bragg planes, on HSE06's surface for the nearest of 0.5, 1, 2 or 3 carriers in the cell. An ordered array also slows an orbital just by mixing in the host's states that it folds nearby, as a random alloy wouldn't. So the slope is divided by that which the same mixture of up to 14 of the nearest would have in the rigid bands. The Fermi level and the edges keep the array's repulsion between those states, except among nearly level ones, whose mean is taken. The optical mass is ne²/ε₀ωp², with ωp unscreened, so a measured plasma edge lies lower by about √ε∞. It has no enhancement by phonons. None of these functionals has the carriers' dynamical screening, which narrows a real doped crystal's gap, and only the hybrid has part of their exchange. The array folds host states near the conduction edge onto each other, and the dopant's self-consistent potential mixes them. The scattering potential is the root-mean-square matrix element between those that first become nearly level, about 1.04 eV from the edge and 0.59 Å⁻¹ apart, times the cell's volume. Where a second band is nearly level at the same wavevector, the mean includes the element with it too, which may be zero by symmetry. In the Born approximation the rate of scattering between them goes as its square. It isn't a mobility, and says nothing of scattering between other states. It's left out where the dopant mixes them strongly with further levels.", "known_error": "The masses missed our check against measured plasma energies: for 10 pairs of host and dopant, HSE06's median error was 32%, and the meta-GGAs' 19 to 34%. In HSE06, Mo in In₂O₃ got no mass, and counts as a miss. P in Ge was within 1%, Sn in In₂O₃ about 10% too light, C in GaAs 45% too heavy, and Nb in SrTiO₃ 65% too light. Two labs' masses for Al in ZnO themselves differ by a factor of 1.8. The rise of the absorption edge, or of the Fermi level over the valence edge, missed our check: for 10 donors in oxides and GaN, HSE06's was always above the measured one, by a median of 0.24 eV, or 82%, and the meta-GGAs' by 0.23 to 0.29 eV. It had the right order in 39 of the 41 pairs of one lab's samples that differ by over 0.05 eV. The gap's narrowing by carriers missed our check: for Si in β-Ga₂O₃ and Zn in GaAs, HSE06 gave only about 12% of that inferred from measurements, and the meta-GGAs about 5%. In our tests on F in ZnO and Al in Si, a cutoff of 620 eV with finer grids moved the meta-GGAs' change of gap, Fermi level and mass by at most 1%. For Al in 54 atoms of Si, a finer k-mesh moved HSE06's by 3%, 1% and under 1%. The array's shape matters. For 147 dopants in two shapes of cell, scaled to one concentration, r²SCAN's change of gap differed by a median of 0.012 eV (28% of it), and for one in ten by over 0.04 eV, or more than its own size. Between two shapes of cell, for 120 donors and acceptors in r²SCAN, the dopant's effect on the Fermi level differed by a median of 0.006 eV (2% of its depth), and for one in ten by over 0.04 eV (9%). Its effect on the mass differed by under 4% of the mass for nine in ten.", "r²SCAN, a meta-GGA": {"k_mesh": "3×3×3, through Γ", "spin": "It was run without spin.", "outcome": "Each dopant gives 1 free electron to the host's conduction band, or 6.5×10²⁰ cm⁻³.", "undoped_gap_eV": 3.513, "gap_change_eV": -0.055, "conduction_edge": {"shift_eV": -0.075, "weight_kept_percent": 99, "on_the_dopant_percent": 2.0}, "valence_edge": {"shift_eV": -0.019, "weight_kept_percent": 98, "on_the_dopant_percent": 0.0}, "free_electrons": {"with_the_dopant": {"fermi_level_above_the_conduction_edge_eV": 0.879, "fermi_level_above_the_valence_edge_eV": 4.337, "optical_mass_in_electron_masses": 0.374, "unscreened_plasma_energy_eV": 1.55}, "undoped_in_a_uniform_background": {"gap_change_eV": -0.009, "fermi_level_above_the_conduction_edge_eV": 0.885, "optical_mass_in_electron_masses": 0.373, "unscreened_plasma_energy_eV": 1.55}, "undoped_with_rigid_bands": {"fermi_level_above_the_conduction_edge_eV": 0.883, "optical_mass_in_electron_masses": 0.373, "optical_mass_by_axis": {"across c": 0.368, "along c": 0.384}, "unscreened_plasma_energy_eV": 1.55, "states_at_the_fermi_level_per_eV_cm3": 1.3e+21}, "rigid_bands'_change_with_spin_orbit_coupling": {"fermi_level's_depth_eV": 0.0, "optical_mass_percent": 0}}, "band_at_the_fermi_surface": {"slope_over_the_undoped_band's": 1.0, "with_only_the_seven_nearest_put_down_to_the_array": 1.0, "with_the_array's_own_slowing": 0.99, "weight_kept_percent": 97, "on_the_dopant_percent": 2.6, "mostly_in_its_shell": "s", "on_the_replaced_atom_when_undoped_percent": 0.8}, "scattering_potential_for_electrons_eV_ang3": 71.0}, "TASK, a meta-GGA made for band gaps": {"k_mesh": "3×3×3, through Γ", "spin": "It was run without spin.", "outcome": "Each dopant gives 1 free electron to the host's conduction band, or 6.5×10²⁰ cm⁻³.", "undoped_gap_eV": 4.573, "gap_change_eV": -0.071, "conduction_edge": {"shift_eV": -0.09, "weight_kept_percent": 98, "on_the_dopant_percent": 2.3}, "valence_edge": {"shift_eV": -0.019, "weight_kept_percent": 98, "on_the_dopant_percent": 0.0}, "free_electrons": {"with_the_dopant": {"fermi_level_above_the_conduction_edge_eV": 0.815, "fermi_level_above_the_valence_edge_eV": 5.317, "optical_mass_in_electron_masses": 0.39, "unscreened_plasma_energy_eV": 1.51}, "undoped_in_a_uniform_background": {"gap_change_eV": -0.018, "fermi_level_above_the_conduction_edge_eV": 0.825, "optical_mass_in_electron_masses": 0.386, "unscreened_plasma_energy_eV": 1.52}, "undoped_with_rigid_bands": {"fermi_level_above_the_conduction_edge_eV": 0.822, "optical_mass_in_electron_masses": 0.387, "optical_mass_by_axis": {"across c": 0.381, "along c": 0.401}, "unscreened_plasma_energy_eV": 1.52, "states_at_the_fermi_level_per_eV_cm3": 1.4e+21}}, "band_at_the_fermi_surface": {"slope_over_the_undoped_band's": 0.99, "with_only_the_seven_nearest_put_down_to_the_array": 0.99, "with_the_array's_own_slowing": 0.98, "weight_kept_percent": 96, "on_the_dopant_percent": 3.4, "mostly_in_its_shell": "s", "on_the_replaced_atom_when_undoped_percent": 0.9}, "scattering_potential_for_electrons_eV_ang3": 90.0}, "LAK, a meta-GGA made for gaps and bonding": {"k_mesh": "3×3×3, through Γ", "spin": "It was run without spin.", "outcome": "Each dopant gives 1 free electron to the host's conduction band, or 6.5×10²⁰ cm⁻³.", "undoped_gap_eV": 3.834, "gap_change_eV": -0.055, "conduction_edge": {"shift_eV": -0.073, "weight_kept_percent": 99, "on_the_dopant_percent": 2.0}, "valence_edge": {"shift_eV": -0.019, "weight_kept_percent": 98, "on_the_dopant_percent": 0.0}, "free_electrons": {"with_the_dopant": {"fermi_level_above_the_conduction_edge_eV": 0.86, "fermi_level_above_the_valence_edge_eV": 4.64, "optical_mass_in_electron_masses": 0.377, "unscreened_plasma_energy_eV": 1.54}, "undoped_in_a_uniform_background": {"gap_change_eV": -0.006, "fermi_level_above_the_conduction_edge_eV": 0.865, "optical_mass_in_electron_masses": 0.376, "unscreened_plasma_energy_eV": 1.54}, "undoped_with_rigid_bands": {"fermi_level_above_the_conduction_edge_eV": 0.864, "optical_mass_in_electron_masses": 0.376, "optical_mass_by_axis": {"across c": 0.37, "along c": 0.388}, "unscreened_plasma_energy_eV": 1.54, "states_at_the_fermi_level_per_eV_cm3": 1.3e+21}}, "band_at_the_fermi_surface": {"slope_over_the_undoped_band's": 1.0, "with_only_the_seven_nearest_put_down_to_the_array": 1.0, "with_the_array's_own_slowing": 0.99, "weight_kept_percent": 98, "on_the_dopant_percent": 2.6, "mostly_in_its_shell": "s", "on_the_replaced_atom_when_undoped_percent": 0.9}, "scattering_potential_for_electrons_eV_ang3": 70.0}, "no_result": {"HSE06": "It wasn't run in this cell."}, "agreement": "The methods agree on the number of free carriers. At the undoped lattice the gap narrows in r²SCAN, TASK and LAK. Against the rigid bands', the optical mass changes by no more than 8% in r²SCAN, TASK and LAK."}, "run_times": ["PBEsol relaxation of a doped cell in VASP, 6 runs (80 atoms): 240 to 740 s each on 8 vCPUs (AMD EPYC, Intel Xeon).", "r²SCAN relaxation of a doped cell in VASP, 3 runs (80 to 160 atoms): 2,235 to 4,811 s each on 32 vCPUs (AMD EPYC, Intel Xeon).", "r²SCAN bands of the doped cell in VASP (160 atoms): 1,954 s on 32 vCPUs (AMD EPYC).", "r²SCAN bands of the undoped cell in VASP (160 atoms): 2,200 s on 32 vCPUs (AMD EPYC).", "r²SCAN bands of the undoped cell with carriers in a uniform background in VASP (160 atoms): 1,874 s on 32 vCPUs (Intel Xeon).", "TASK bands of the doped cell in VASP (160 atoms): 2,294 s on 32 vCPUs (Intel Xeon).", "TASK bands of the undoped cell in VASP (160 atoms): 2,181 s on 32 vCPUs (AMD EPYC).", "TASK bands of the undoped cell with carriers in a uniform background in VASP (160 atoms): 2,234 s on 32 vCPUs (AMD EPYC).", "LAK bands of the doped cell in VASP (160 atoms): 1,314 s on 32 vCPUs (AMD EPYC).", "LAK bands of the undoped cell in VASP (160 atoms): 1,767 s on 32 vCPUs (AMD EPYC).", "LAK bands of the undoped cell with carriers in a uniform background in VASP (160 atoms): 1,896 s on 32 vCPUs (Intel Xeon).", "r²SCAN stress of the doped cell in VASP (160 atoms): 2,461 s on 32 vCPUs (AMD EPYC).", "r²SCAN stress of the undoped cell in VASP (160 atoms): 3,319 s on 32 vCPUs (AMD EPYC)."]}